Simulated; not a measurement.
{"formula": "ErVO4", "space_group": "I4_1/amd", "property": "the thermal expansion, the Grüneisen parameter, and the volume and bulk modulus when warm", "method": {"name": "quasi-harmonic phonons, starting from the crystal as relaxed in r²SCAN", "program": "The DFT code; the learned potential PET-OMat; the learned potential PET-MAD", "settings": {"functional": "r2SCAN", "axes": false}, "run_in": "r²SCAN", "by_quantity": ["bulk modulus: r²SCAN, Reuss's bound at 300 K", "Grüneisen parameter: r²SCAN, quasi-harmonic to first order, at 300 K", "heat capacity: r²SCAN, quasi-harmonic to first order, at constant pressure, with the electrons' part, if any, at 300 K", "linear thermal expansion: r²SCAN, quasi-harmonic to first order, at 300 K; a mean over directions", "mean linear thermal expansion: r²SCAN, quasi-harmonic to first order; a mean over directions"], "in_general": "Phonons at a few wavevectors are calculated with the crystal pulled and pushed, after relaxing it in the chosen functional. Grüneisen's relation gives the expansion, at the volume of 0 K. Further anharmonicity and magnetic disorder are left out. For 50 simple crystals at 300 K, PBEsol and r²SCAN were typically 5–10% off measurement, and one time in ten a quarter off (Adachi, 2009; Corruccini and Gniewek, 1961; others). The DFT code gives the forces and stresses. Our own scripts take the compliance and the phonons by finite differences, and sum over the modes. Learned potentials, on structures that they relaxed, usually guide the choice of wavevectors and swelling.", "caveats": ["This first-order formula was chosen here over the full quasi-harmonic one because it matched measured expansions better, and this crystal may have been among those compared.", "Our PAW files hold the 4f electrons of Er in the core, as those of a trivalent ion, so its 4f moments and levels are left out unless a method treats that shell by name."]}, "caution": "Some of these results are doubtful; see the notes after them.", "values": {"mean_linear_thermal_expansion_at_300_K_by_r²SCAN_in_10⁻⁶/K": 3.6, "mean_linear_thermal_expansion_from_300_to_1000_K_by_r²SCAN_in_10⁻⁶/K": 4.6, "mean_Grüneisen_parameter_at_300_K_by_r²SCAN": 0.66, "thermal_pressure_coefficient_at_300_K_by_r²SCAN_in_MPa/K": 1.57, "Reuss_bulk_modulus_at_300_K_by_r²SCAN_in_GPa": "143.9 (and 148.7 at 0 K without vibrations)", "heat_capacity_at_constant_pressure_at_300_K_by_r²SCAN_in_J/(K·mol_of_atoms)": 18.6, "volume_at_300_K_with_vibrations_by_r²SCAN_in_Å³_per_atom": "13.03 (and 12.94 without them)", "mean_linear_thermal_expansion_at_300_K_in_the_full_quasi-harmonic_approximation_by_r²SCAN_in_10⁻⁶/K": 3.7, "share_of_the_positive_part_of_the_expansion_at_300_K_that_modes_with_a_negative_Grüneisen_parameter_cancel_by_r²SCAN_in_%": 26}, "structure": {"origin_choice": 2, "cell": {"a": 7.06, "c": 6.233}, "sites": [["Er", "4a", 0, 0.75, 0.125], ["V", "4b", 0, 0.25, 0.375], ["O", "16h", 0, 0.0646, 0.1996]], "relaxed_in": "r²SCAN", "starting_structure": "a measured one from the Crystallography Open Database"}, "notes_on_the_results": {"notes": ["Thermal expansion, quasi-harmonic to first order, in the DFT code with r²SCAN. The phonons are frozen waves at 3 special wavevectors, in supercells of up to 48 atoms, with the crystal pulled and pushed by up to 0.8%. As a check, a set that samples the zone more coarsely (one special wavevector, in a supercell of 24 atoms) gives a mean coefficient of 3.7 × 10⁻⁶/K and a mean Grüneisen parameter of 0.68. Both sets were chosen from the lattice alone, since none of the learned potentials could guide the choice.", "At 300 K the mean linear coefficient is 3.6 × 10⁻⁶/K. The mean coefficient is 1.4 at 100 K, 2.8 at 200 K, 4.1 at 400 K, 4.4 at 500 K, 4.8 at 700 K, 5.0 at 1000 K and 5.1 at 1300 K, and averages 4.6 from 300 to 1000 K. The modes and the stiffness are kept as at 0 K, so a real crystal's coefficient usually rises further when hot.", "At 300 K the coefficient is the mean Grüneisen parameter, 0.66, times the heat capacity, 2.36 J/(K cm³), over three times the bulk modulus, 145.2 GPa by Reuss's bound, all at the volume that zero-point motion gives at 0 K. The first two multiply to the thermal pressure coefficient, by which the pressure rises at fixed volume: 1.57 MPa/K. The full quasi-harmonic approximation, which lets the crystal soften as it swells and here, as a simplification, takes each frequency as a straight line in the strain, gives 3.7 × 10⁻⁶/K, and in insulators tends to overshoot.", "The lowest third of the modes, at 138 cm⁻¹ on average and with 46% of their kinetic energy on Er, have a Grüneisen parameter of 0.39, and add 0.9 × 10⁻⁶/K to the mean coefficient. For the middle third (292 cm⁻¹, 80% on O) those are 0.87 and 1.8, and for the highest (727 cm⁻¹, 80% on O) 0.86 and 0.9. In the coarser set of wavevectors the parameters differ from these by up to 0.02, and the frequencies by up to 1%.", "Modes with a negative Grüneisen parameter, which stiffen as the crystal swells, take 1.3 × 10⁻⁶/K from the mean coefficient, which is 26% of what the rest adds. In the coarser set that share is 29%. They lie at 134 cm⁻¹ on average, with 76% of their kinetic energy on O.", "Zero-point motion changes the static crystal's volume by +0.50%, and warming to 300 K by a further +0.17%, which makes 13.03 Å³ per atom. That takes the bulk modulus from the static crystal's 148.7 GPa to 143.9. The heat capacity at 300 K is 18.5 J/(K·mol of atoms) at constant volume, and 18.6 at constant pressure.", "The calculated modes' frequencies follow, in cm⁻¹ at the volume of 0 K, with each one's Grüneisen parameter under an even pressure in brackets. At q = (1/2, 0, 0), which stands for 50.0% of the zone: 40 (−2.51), 63 (0.30), 107 (1.23), 114 (1.49), 127 (2.38), 128 (2.62), 142 (−3.41), 167 (−0.08), 171 (0.52), 182 (−0.39), 188 (−0.31), 206 (1.91), 207 (0.43), 235 (1.57), 252 (2.90), 254 (1.67), 255 (2.29), 274 (1.80), 279 (−0.59), 308 (−0.04), 329 (−0.07), 338 (0.25), 343 (0.15), 390 (0.29), 409 (0.69), 443 (0.71), 466 (0.83), 492 (0.80), 792 (1.02), 818 (1.01), 843 (0.99), 858 (0.91), 881 (0.96), 902 (0.97), 910 (0.94), 933 (0.95). At q = (0, 0, 1/2), which stands for 25.0% of the zone: 2 × 69 (0.21), 2 × 91 (0.57), 119 (−5.55), 139 (1.67), 2 × 143 (−0.84), 158 (1.25), 2 × 193 (2.69), 208 (−1.06), 223 (1.29), 2 × 249 (3.21), 265 (0.89), 279 (−0.62), 2 × 299 (1.15), 2 × 323 (0.08), 328 (−0.14), 2 × 348 (0.05), 384 (0.77), 426 (0.89), 460 (0.85), 529 (0.75), 2 × 806 (0.98), 811 (1.12), 2 × 847 (0.94), 903 (0.93), 910 (0.95), 977 (0.87). At q = (1/2, 1/2, 1/2), which stands for 25.0% of the zone: 2 × 112 (1.36), 2 × 117 (2.48), 2 × 142 (0.71), 2 × 143 (−1.24), 2 × 166 (0.54), 2 × 197 (0.49), 2 × 248 (1.03), 2 × 255 (2.21), 2 × 265 (1.74), 2 × 306 (0.00), 2 × 335 (−0.16), 2 × 370 (0.02), 2 × 411 (0.88), 2 × 479 (0.86), 2 × 799 (1.06), 2 × 823 (1.03), 2 × 903 (0.93), 2 × 932 (0.90). Here q is in the reciprocal axes of the conventional cell.", "In DFT the crystal is stable at the wavevectors that were calculated, at the volume that it has at rest. But in the learned potential PET-OMat, which relaxes the structure in place of DFT, the crystal has an imaginary mode of 37i cm⁻¹ at rest or under a slight strain. None of the distortions that DFT tried, frozen in with nothing relaxed, lowers its energy noticeably. If it has a very soft mode after all, DFT's wavevectors miss what that adds. Left out are defects, melting and other changes of phase, and any anharmonicity beyond the modes' shift with strain."], "on_the_method": {"caveats": ["In DFT the crystal is stable at the wavevectors that were calculated, at the volume that it has at rest. But in the learned potential PET-OMat, which relaxes the structure in place of DFT, the crystal has an imaginary mode of 37i cm⁻¹ at rest or under a slight strain."]}}, "run_times": {"this_calculation": ["The learned potential PET-OMat, relaxation, and quasi-harmonic phonons in supercells (12-atom unit cell): 56 s on 4 vCPUs (AMD EPYC).", "The learned potential PET-OMat, search for soft phonons and shears in small supercells, with nothing relaxed (12-atom unit cell, 4 irreducible q-points): 21 s on 4 vCPUs (AMD EPYC).", "The learned potential PET-MAD, search for soft phonons and shears in small supercells, with nothing relaxed (12-atom unit cell, 4 irreducible q-points): 28 s on 4 vCPUs (AMD EPYC).", "r²SCAN single point, 17 runs: from 6 s (12 atoms, 192 k-points) to 18 s (24 atoms, 128 k-points) on 4 vCPUs, summing to 2.5 min.", "r²SCAN single point, 48 runs: from 6 s (24 atoms, 128 k-points) to 60 s (48 atoms, 24 k-points) on 16 vCPUs, summing to 19 min.", "Together these used 5.3 vCPU-hours."]}}